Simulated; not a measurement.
{"formula": "Rb2NpF7", "space_group": "C2/c", "property": "magnetic ground state among collinear orders", "method": {"name": "r²SCAN+U (U = 1 eV on Np)", "program": "dft", "known_error": "Our tests don't give its error for the magnetic order of a compound of Np or Pu, and it can choose the wrong order, or give one to a crystal that really has none."}, "notes": ["The moments are spins alone, and a site's is that within a sphere whose radius is about 0.4 of its atom's shortest bond.", "The values with spin–orbit coupling rest on a further run, with no atom moved and the spins started along c. All the others leave it out. A small change in an actinide's spin doesn't show that the coupling matters little.", "The moments on neptunium are the spins alone, without the orbital moment, which opposes the spin and is usually as large or larger. The real moments on neptunium, and their order, may be quite different, or they may vanish.", "With spin–orbit coupling a gap in r²SCAN+U is usually too narrow, so it needn't be nearer the real one than the gap without."], "caution": "Some of these results are doubtful; see the notes after them.", "values": {"magnetic_order": "ferromagnetic", "kind_of_order_is_decided_in_this_method": false, "net_moment_μB_per_formula_unit": 2.0, "magnetisation_T": 0.14, "site_moments_μB": {"Np": 1.79}, "with_spin_orbit": {"sizes_of_spin_moments_μB": {"Np": 1.66}, "net_spin_moment_μB_per_formula_unit": 1.87}, "without_it_on_the_same_k_points": {"sizes_of_spin_moments_μB": {"Np": 1.79}, "net_spin_moment_μB_per_formula_unit": 2.0}, "list_of_orders": [{"order": "parallel spins", "energy_meV_per_magnetic_atom": 0}, {"order": "spins opposed in none of the Np–Np pairs at 4.06 Å and half at 6.57 Å", "energy_meV_per_magnetic_atom": 0.0}, {"order": "spins opposed in none of the Np–Np pairs at 4.06 Å and all at 6.57 Å", "energy_meV_per_magnetic_atom": 0.1}, {"order": "spins opposed in half of the Np–Np pairs at 4.06 Å and none at 6.57 Å", "energy_meV_per_magnetic_atom": 0.1}, {"order": "spins opposed in all of the Np–Np pairs at 4.06 Å and none at 6.57 Å", "energy_meV_per_magnetic_atom": 0.1}]}, "structure": {"cell": {"a": 14.023, "b": 6.952, "c": 8.078, "beta": 124.4}, "sites": [["Rb", "8f", 0.1717, 0.01, 0.115], ["Np", "4e", 0, 0.4734, 0.25], ["F", "4e", 0, 0.1559, 0.25], ["F", "8f", 0.0743, 0.3732, 0.0808], ["F", "8f", 0.1104, 0.2905, 0.7904], ["F", "8f", 0.1702, 0.3804, 0.4807]], "relaxed_in": "r²SCAN+U (U = 1 eV on Np)", "starting_structure": "a calculated one from the Alexandria database"}, "ground_state": {"method": "r²SCAN+U", "program": "dft", "energy_above_hull_meV_per_atom": 0}, "notes_on_the_results": {"notes": ["By their coarse meshes of k-points, the list's energies can be several meV off.", "The lowest orders that were compared lie within 1 meV per magnetic atom of each other, so in this method the crystal would order only below about 10 K, if at all, unless other pairs of spins couple more strongly.", "The magnetic order is undecided, since the lowest states are too close to rank with confidence. One of them has opposed spins and no net moment, and the values are for another.", "This is the lowest state found from ten collinear starts. The list's distances and energies, per Np, are from rougher runs with fewer k-points, on the structure relaxed from parallel spins. With the full k-points, and relaxed only where that promised a gain, the best other state lies 0.1 meV per Np higher. In the rougher runs, an opposed order at +0.3 meV per Np has a gap in r²SCAN+U that is 0.09 eV wider than parallel spins'. The list leaves out further states, from +0.1 up.", "The electrons with a U may settle in several states, and this is the lowest that a search found in this cell."]}}